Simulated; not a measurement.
{"formula": "DyPo", "space_group": "Fm-3m", "property": "phonon-limited electrical resistivity", "method": {"name": "An attempt at harmonic phonons and their coupling to the electrons by linear response in r²SCAN, without spin–orbit coupling", "program": "our DFT code", "known_error": "In our tests, several metals that have been made had an imaginary phonon in PBEsol, and of the 48 that didn't, three had one in r²SCAN."}, "notes": ["The second relaxation and the linear response have no dispersion forces.", "The remaining notes are on the crystal's structure and ground state.", "A real form can lie above another if it is made at high pressure or temperature. DFT can also misrank two forms, as r²SCAN puts rutile above anatase, and hcp Co above bcc.", "Nearly all the compounds of Po from which the hull is built are copies of like elements' compounds, so a missing competing phase is likelier than usual.", "Dy is calculated as trivalent, with its 4f electrons held in the core, so their moment and levels are left out. Its PAW file is pslibrary's, regenerated with an added f projector that was set by agreement with VASP.", "The ground state's values with spin–orbit coupling are our DFT code's without it, plus the changes that VASP finds in r²SCAN, since our DFT code can't add it with our PAW files that hold 4f electrons in the core."], "structure": {"cell": {"a": 6.268}, "sites": [["Dy", "4a", 0, 0, 0], ["Po", "4b", 0.5, 0.5, 0.5]], "relaxed_in": "r²SCAN+rVV10", "starting_structure": "a measured one from the Crystallography Open Database"}, "values": {"resistivity_300K_microohm_cm": null}, "ground_state": {"method": "r²SCAN+rVV10", "program": "our DFT code", "energy_above_hull_meV_per_atom": 74, "magnetic_order_without_4f_moments": "none"}, "notes_on_the_results": {"notes": ["No value is given. In r²SCAN it has an imaginary harmonic phonon, of 4.6i meV at q = (1, 0, 0) in the reciprocal axes of the cell that is given. The crystal may distort, or be held by its atoms' own motion, or the functional may be wrong. A mode this small can also come from too few k-points. In that phonon, Dy has 66% of the atoms' mean square displacement and Po 34%. Of the mean square motion between Dy and its nearest neighbours (Po), 1% is along the bonds and the rest across them. There were 2 runs, in which the phonons' mesh, the k-points and the Fermi surface's mesh stood for supercells of the following widths. At 13, 40 and 98 Å, a calculated phonon was imaginary, at 1.2i meV. At 18, 36 and 116 Å, a calculated phonon was imaginary, at 4.6i meV. For the linear response, the crystal was first relaxed again in r²SCAN, where its volume is 1.7% larger. Spin–orbit coupling is left out, which may matter with Po.", "The remaining notes are on the crystal's structure and ground state.", "The crystal lies 74 meV per atom above another structure of this formula, one built by analogy with a form of YTe, in space group P-6m2."]}, "run_times": {"this_property": ["Our DFT code, r²SCAN single point (2 atoms, 5×5×5 k-mesh): 1 s on 4 vCPUs (AMD EPYC).", "Our DFT code, r²SCAN relaxation, 2 runs (2 atoms): 4 s (15×15×15 k-mesh, 2 steps) and 8 s (11×11×11 k-mesh, 8 steps) on 4 vCPUs (AMD EPYC).", "Our DFT code, r²SCAN DFPT electron–phonon coupling with its ground state, Boltzmann resistivity and Eliashberg equations, stopped early after an imaginary phonon (2 atoms, 9×9×9 k-mesh, 3×3×3 q-mesh): 3.4 min on 16 vCPUs (AMD EPYC).", "Our DFT code, r²SCAN DFPT electron–phonon coupling with its ground state, Boltzmann resistivity and Eliashberg equations, stopped early after an imaginary phonon (2 atoms, 8×8×8 k-mesh, 4×4×4 q-mesh): 77 s on 16 vCPUs (Intel Xeon).", "Together these used 76 vCPU-minutes."]}}